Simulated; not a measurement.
{"formula": "MnS2", "space_group": "Pa-3", "property": "relaxed structure and ground state", "method": {"name": "vdW-DF2", "program": "VASP 6.6.1", "in_general": "The crystal is relaxed with density functional theory in VASP, a plane-wave PAW code, using vdW-DF2, a nonlocal van der Waals functional, with spin. DFT starts from a learned potential's guess (PET-MAD or PET-OMat) where that lies near the starting structure, and from the starting structure too where the guess goes far. A few collinear magnetic orders are tried wherever a moment survives, and the relaxation keeps the starting symmetry unless such an order lowers it. All this is at 0 K, for perfectly ordered crystals, without zero-point energy, spin–orbit coupling or a Hubbard U. VASP gives the energies, forces and stresses, and our own optimiser moves the atoms and the cell, with the stress corrected for the finite cutoff.", "caveats": ["This functional's exchange is a GGA's, which makes a magnetic insulator's gap far too narrow, or closes it. In our test rev-vdW-DF2 gave NiCl₂ 1.0 eV, where HSE06 gave 4.2."]}, "notes": ["This functional's exchange is a GGA's, which makes a magnetic insulator's gap far too narrow, or closes it. In our test rev-vdW-DF2 gave NiCl₂ 1.0 eV, where HSE06 gave 4.2."], "structure": {"cell": {"a": 6.207}, "sites": [["Mn", "4a", 0, 0, 0], ["S", "8c", 0.3996, 0.3996, 0.3996]], "relaxed_in": "vdW-DF2", "starting_structure": "a measured one from the Crystallography Open Database", "before_relaxation": {"space_group": "Pa-3", "cell": {"a": 6.097}, "sites": [["Mn", "4a", 0, 0, 0], ["S", "8c", 0.4012, 0.4012, 0.4012]]}}, "values": {"volume_Å3_per_atom": 19.92, "density_g_per_cm3": 3.31, "formation_energy_eV_per_atom": -0.486, "band_gap_eV": 0.53, "least_direct_gap_eV": 0.7, "magnetic_order": "antiferromagnetic", "net_spin_moment_μB_per_formula_unit": 0.0, "largest_atomic_spin_moment_μB": 4.13}, "measured": ["The calculation began from the structure of COD 9008044 (Zeitschrift fur Kristallographie 89 182 1934)."], "notes_on_the_results": {"notes": ["Relaxed MnS₂: space group Pa-3, 12 atoms in the primitive cell, 19.92 Å³ per atom, 3.31 g/cm³", "Neighbours: Mn has 6 S at 2.63 Å [MnS₆ octahedron, angles 87 to 93°]. S has 1 S at 2.16 Å and 3 Mn at 2.63 Å.", "Formation energy: −0.486 eV per atom, from antiferromagnetic γ-Mn (space group I4/mmm, not its usual form) and orthorhombic S₈ (space group Fddd).", "Magnetism: antiferromagnetic, with no net moment. Spins are opposed in 2/3 of the Mn–Mn pairs at 4.39 Å and in 1/3 at 6.21 Å. The moments within atomic spheres, whose radii are about 0.4 of each atom's shortest bond and so grow with it, are Mn ±4.13 μB.", "This is the lowest state found from seven collinear starts. On the structure relaxed from parallel spins, rougher runs with fewer k-points give the states these energies in meV per Mn, by the share of Mn–Mn pairs that are opposed: this order (2/3 at 4.44 Å and 1/3 at 6.28 Å), −150; 2/3 at 4.44 Å and none at 6.28 Å, −144; half at 4.44 Å and all at 6.28 Å, −130; half at 4.44 Å and 2/3 at 6.28 Å, −127; parallel, 0. With each relaxed and with the full k-points, this state lies 164 meV per Mn below parallel spins. In the rougher runs, another order has nearly this one's energy, and a gap in vdW-DF2 that is about 0.4 eV narrower. The list leaves out further states, from −107 up. In the list, the state at 0 is a metal.", "This order shifts atoms by up to 0.03 Å, which is averaged out in the structure above. Before that averaging, Mn has 6 S at 2.60 to 2.67 Å.", "Band gap (vdW-DF2): 0.53 eV, indirect. The least direct gap is 0.70 eV. That is in the zone of the magnetic cell, which is twice as large as the crystal's primitive cell and folds its bands."]}, "run_times": {"this_calculation": ["The learned potential PET-OMat, first guess at the structure, which DFT may not use (12 atoms): 10 s on 4 vCPUs (Intel Xeon).", "VASP, vdW-DF2 single point, 8 runs (12 atoms, spin-polarised): from 51 s (3×3×3 k-mesh, light settings) to 3.5 min (5×5×5 k-mesh, light settings) on 16 vCPUs, summing to 17 min.", "VASP, vdW-DF2 single point, 7 runs (24 atoms, spin-polarised): from 3.2 min (54 k-points, light settings) to 8.7 min (4×4×4 k-mesh, light settings) on 32 vCPUs, summing to 42 min.", "The learned potential PET-OMat, finite-difference Hessian to precondition DFT's relaxation, 3 runs: from 10 s to 12 s (both of those: 12 atoms) on 4 vCPUs (Intel Xeon), summing to 33 s.", "VASP, vdW-DF2 relaxation, 2 runs (12 atoms, spin-polarised): 3.6 min (5×5×5 k-mesh, 3 steps) and 6.2 min (54 k-points, 5 steps) on 16 vCPUs (Intel Xeon).", "VASP, vdW-DF2 relaxation (24 atoms, 18 k-points, spin-polarised, 4 steps): 11 min on 32 vCPUs (AMD EPYC).", "VASP, vdW-DF2 single point with band energies (24 atoms, 64 k-points, bands at 125 k-points, spin-polarised): 39 min on 32 vCPUs (Intel Xeon).", "Together these used 56 vCPU-hours."]}}